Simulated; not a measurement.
{"material": "amorphous Hf₄₆Al₃₅Zr₁₉ oxide", "family": "amorphous high-κ oxides", "design": {"base": "Hf", "second": "Al", "second_percent": 35, "third": "Zr", "third_percent": 19, "fourth": null, "fourth_percent": 0, "nitrogen": 0}, "nominal_atomic_percent": {"Al": 12.39, "Hf": 16.28, "O": 64.6, "Zr": 6.73}, "method": "One cell of this glass, which learned potentials quenched from the melt and DFT then relaxed. One cell's values scatter about the glass's. Springs kept the hot anions from pairing. So fast a quench leaves more disorder than a real glass has, and the composition may really crystallise or unmix. VASP then calculated the cells in r²SCAN+rVV10 at one k-point, without spin. A cell counts as relaxed if no force is over 0.15 eV/Å. A learned potential proposes how the ions follow a strain or a field, and directions in which it slides are pinned. That can leave one cell's modulus a fifth too high. The moduli are Voigt's averages, an upper bound. Neighbours are counted within 1.32 times the cation's usual distance to its three nearest anions, and their means are over the cations. The mean bond length averages each kind of bond's median. The formation energy is from the elements' crystals and molecules, whose runs had their own cutoff and k-meshes, with no correction. The electrons' responses are plain r²SCAN's. The spectrum is of independent electrons on a finer mesh, with the empty bands raised by HSE06's shift. Tauc's line is fitted where α is 30,000 to 200,000 per cm, and no gap is given where it ends well below the cells' lowest transitions. The index is at 633 nm, from ε∞ in a finite field, with that spectrum's dispersion.", "check_against_measurements": {"summary": "Against measurements on dense films and bulk glasses of oxides and oxynitrides, this method's mean error, and its root-mean-square error in a change, were: density 1% low and 5% (45 cases); Young's modulus 18% low and 21% (29 cases); index 1% high and 3% (34 cases); dielectric constant κ 3% low and 37% (76 cases); Tauc gap 13% low and 23% (31 cases, and 1 with no value). Over amorphous materials of all sorts, they were 1% high and 2% for 50 bond lengths, and 1% high and 13% for 53 coordination numbers. No formation energy or thermal conductivity was compared.", "properties": {"density": {"bar": "met", "least_change_taken_as_resolved": "12%"}, "Young's modulus": {"bar": "missed, with an error in a change of 21% (23% among films), against a bar of 11% and 64% for predicting no change", "least_change_taken_as_resolved": "26%"}, "refractive index": {"bar": "missed, with an error in a change of 4.1% among films, against a bar of 3.5% and 19% for predicting no change", "least_change_taken_as_resolved": "7%"}, "dielectric constant κ": {"bar": "missed, with an error in a change of 37% (45% among films), against a bar of 15% and 90% for predicting no change", "least_change_taken_as_resolved": "57%"}, "Tauc gap": {"bar": "missed, with an error in a change of 23%, against a bar of 9% and 39% for predicting no change", "least_change_taken_as_resolved": "26%"}, "mean bond length": {"bar": "missed, with an error in a change of 2.7% among films, against a bar of 2% and 22% for predicting no change", "least_change_taken_as_resolved": "4%"}, "mean coordination number": {"bar": "missed, with an error in a change of 13% (15% among films), against a bar of 10% and 69% for predicting no change", "least_change_taken_as_resolved": "17%"}}}, "atoms_in_the_cell": {"Al": 12, "Hf": 16, "O": 62, "Zr": 6}, "density_g_per_cm3": 6.877, "youngs_modulus_gpa": 136.39, "mean_coordination": 5.824, "mean_bond_length_angstrom": 2.019, "formation_energy_ev_per_atom": -3.546, "static_dielectric_constant": 17.589, "refractive_index": 1.991, "tauc_gap_ev": 5.426, "bulk_modulus_gpa": 145.884, "shear_modulus_gpa": 50.734, "electronic_dielectric_constant": 3.857, "hse06_gap_between_levels_at_gamma_ev": 5.318, "failures": [], "structure_from_the_learned_potential": {"cubic_cell_side_angstrom": 10.461, "positions_angstrom": {"Al": [[4.797, 2.594, 6.844], [8.359, 4.214, 10.263], [0.874, 8.166, 0.936], [3.36, 9.714, 10.171], [0.8, 1.583, 1.79], [7.55, 4.109, 7.203], [7.286, 6.947, 6.664], [5.894, 0.985, 9.366], [8.475, 2.156, 1.4], [7.392, 6.603, 9.402], [10.148, 1.303, 9.743], [0.566, 4.17, 2.541]], "Hf": [[2.37, 5.494, 10.3], [8.514, 6.728, 1.973], [2.758, 6.539, 3.596], [8.198, 9.657, 0.52], [10.299, 2.093, 6.328], [9.638, 5.496, 4.749], [5.615, 10.349, 6.292], [5.203, 4.483, 9.004], [5.24, 7.62, 1.117], [2.553, 1.552, 8.748], [5.676, 0.511, 2.451], [2.557, 1.945, 4.406], [5.432, 4.21, 1.723], [0.292, 7.001, 8.068], [4.228, 7.51, 7.883], [5.157, 4.843, 4.904]], "O": [[7.232, 8.677, 6.143], [0.395, 5.958, 6.296], [9.08, 2.667, 10.082], [9.149, 10.276, 9.171], [6.799, 0.72, 0.424], [1.149, 4.755, 1.024], [6.045, 6.618, 5.334], [3.36, 3.275, 7.916], [4.336, 8.323, 9.653], [6.54, 6.455, 2.337], [7.601, 1.408, 2.836], [5.779, 2.552, 8.624], [4.242, 8.891, 6.467], [4.041, 4.062, 0.157], [8.712, 5.91, 0.081], [3.41, 5.923, 5.547], [2.329, 8.466, 4.66], [2.376, 10.012, 8.541], [0.515, 1.665, 8.157], [9.612, 0.655, 1.023], [6.602, 10.388, 8.069], [1.173, 5.299, 3.88], [1.417, 0.727, 5.68], [2.207, 7.511, 7.467], [3.886, 0.544, 3.727], [9.966, 2.769, 2.16], [9.439, 3.41, 4.788], [4.547, 7.889, 3.211], [8.954, 0.585, 5.803], [1.351, 0.431, 3.006], [7.437, 4.71, 8.833], [5.886, 5.792, 10.452], [1.519, 7.697, 2.482], [1.361, 1.644, 0.038], [8.548, 2.761, 7.06], [0.085, 8.865, 7.013], [3.663, 5.659, 8.441], [7.004, 9.055, 2.17], [7.082, 8.083, 10.335], [5.761, 4.234, 6.854], [6.13, 6.742, 8.015], [6.65, 3.872, 3.972], [1.969, 9.514, 0.776], [3.974, 3.178, 5.288], [4.164, 0.816, 9.809], [3.988, 0.98, 6.95], [1.141, 5.112, 8.551], [8.614, 7.367, 8.068], [6.161, 10.089, 4.326], [8.17, 5.449, 6.242], [1.083, 7.208, 9.963], [4.195, 5.048, 3.144], [5.075, 2.345, 2.106], [3.483, 6.633, 1.13], [9.598, 8.31, 1.229], [4.417, 9.653, 1.38], [9.48, 5.22, 2.692], [8.538, 7.196, 4.048], [7.333, 3.623, 1.12], [1.425, 3.264, 5.854], [6.194, 1.816, 5.877], [1.845, 2.861, 2.828]], "Zr": [[2.72, 9.492, 2.828], [7.711, 2.274, 4.627], [2.203, 4.832, 6.812], [2.083, 9.39, 6.451], [6.541, 8.098, 4.018], [8.7, 9.667, 7.27]]}}, "structure_relaxed_by_dft": {"cubic_cell_side_angstrom": 10.445, "positions_angstrom": {"Al": [[4.793, 2.598, 6.834], [8.355, 4.2, 10.245], [0.866, 8.156, 0.932], [3.348, 9.692, 10.133], [0.802, 1.582, 1.796], [7.53, 4.093, 7.195], [7.267, 6.936, 6.658], [5.889, 0.989, 9.35], [8.456, 2.148, 1.395], [7.376, 6.587, 9.39], [10.142, 1.29, 9.728], [0.564, 4.16, 2.556]], "Hf": [[2.371, 5.478, 10.285], [8.493, 6.715, 1.976], [2.76, 6.532, 3.583], [8.188, 9.646, 0.535], [10.295, 2.091, 6.313], [9.612, 5.484, 4.746], [5.601, 10.347, 6.272], [5.195, 4.48, 8.984], [5.238, 7.624, 1.1], [2.554, 1.558, 8.719], [5.656, 0.525, 2.445], [2.558, 1.938, 4.412], [5.425, 4.238, 1.714], [0.282, 6.983, 8.067], [4.213, 7.487, 7.84], [5.158, 4.836, 4.894]], "O": [[7.216, 8.667, 6.136], [0.374, 5.926, 6.309], [9.06, 2.646, 10.063], [9.142, 10.252, 9.167], [6.79, 0.733, 0.426], [1.151, 4.755, 1.043], [6.027, 6.617, 5.337], [3.366, 3.277, 7.907], [4.315, 8.29, 9.622], [6.517, 6.434, 2.334], [7.588, 1.398, 2.826], [5.779, 2.548, 8.591], [4.23, 8.892, 6.447], [4.029, 4.058, 0.151], [8.702, 5.899, 0.08], [3.426, 5.929, 5.548], [2.329, 8.443, 4.643], [2.37, 9.989, 8.515], [0.516, 1.665, 8.146], [9.607, 0.646, 1.033], [6.581, 10.371, 8.057], [1.17, 5.293, 3.893], [1.404, 0.716, 5.67], [2.194, 7.477, 7.444], [3.89, 0.54, 3.728], [9.943, 2.764, 2.163], [9.448, 3.404, 4.775], [4.534, 7.896, 3.202], [8.947, 0.573, 5.802], [1.352, 0.432, 3.016], [7.426, 4.7, 8.822], [5.876, 5.789, 10.437], [1.517, 7.679, 2.47], [1.365, 1.639, 0.045], [8.533, 2.753, 7.029], [0.074, 8.834, 7.007], [3.645, 5.648, 8.429], [6.983, 9.033, 2.16], [7.07, 8.076, 10.311], [5.745, 4.237, 6.84], [6.111, 6.718, 8.008], [6.662, 3.88, 3.963], [1.967, 9.498, 0.772], [3.98, 3.174, 5.273], [4.16, 0.81, 9.779], [3.973, 0.994, 6.929], [1.136, 5.096, 8.55], [8.59, 7.343, 8.055], [6.171, 10.089, 4.316], [8.139, 5.433, 6.23], [1.088, 7.204, 9.945], [4.19, 5.039, 3.145], [5.077, 2.364, 2.113], [3.493, 6.611, 1.145], [9.58, 8.294, 1.234], [4.415, 9.645, 1.358], [9.466, 5.208, 2.693], [8.511, 7.177, 4.043], [7.324, 3.622, 1.118], [1.442, 3.25, 5.843], [6.185, 1.824, 5.869], [1.843, 2.86, 2.838]], "Zr": [[2.719, 9.476, 2.813], [7.711, 2.273, 4.613], [2.197, 4.845, 6.797], [2.053, 9.356, 6.43], [6.515, 8.092, 4.014], [8.679, 9.651, 7.262]]}}, "run_times": ["melt and quench on the learned potential PET-MAD-S 1.6 (with VASP's single points, to correct its pressure), 6 runs (96 to 99 atoms): 6,308 to 9,882 s each on 4 vCPUs (AMD EPYC).", "r²SCAN+rVV10 relaxation in VASP, 6 runs (96 to 99 atoms): 237 to 405 s each on 16 vCPUs (AMD EPYC, Intel Xeon).", "r²SCAN response to a field in VASP, 4 runs (96 to 99 atoms): 937 to 2,702 s each on 16 vCPUs (AMD EPYC, Intel Xeon).", "r²SCAN+rVV10 force constants in VASP, 4 runs (96 to 99 atoms): 462 to 697 s each on 16 vCPUs (AMD EPYC, Intel Xeon).", "r²SCAN+rVV10 elastic constants in VASP, 5 runs (96 to 99 atoms): 731 to 1,591 s each on 16 vCPUs (AMD EPYC, Intel Xeon).", "HSE06 levels in VASP, 4 runs (96 to 99 atoms): 144 to 219 s each on 16 vCPUs (AMD EPYC, Intel Xeon).", "r²SCAN optical spectrum in VASP, 4 runs (96 to 99 atoms): 452 to 960 s each on 16 vCPUs (AMD EPYC).", "r²SCAN+rVV10 elastic constants in VASP, with no result: 1,300 s on 16 vCPUs (AMD EPYC)."]}